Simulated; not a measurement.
{"formula": "Fe14O15", "space_group": "P-1", "property": "lattice thermal conductivity", "of": {"temperature_K": 300}, "method": {"name": "the phonons' Boltzmann equation with three-phonon, four-phonon and isotope scattering but none by spins, and wave-like tunnelling between branches, on forces from r²SCAN+U", "program": "The DFT code, phono3py 4.13 and FourPhonon 1.3, with our own scripts for the force constants", "known_error": "In our test of r²SCAN near 300 K on 44 crystals that are bonded in three dimensions, it lay typically 13% above single crystals' measured values and 50% above polycrystals', and one in ten was off by a factor of 2. None of those was a metal or a magnet, or held hydrogen."}, "notes": ["The conductivity is a mean over directions, for the perfect lattice as it is at 0 K, whether or not that survives to this temperature.", "The force constants were fitted to the forces in 70 randomly displaced supercells, with Born charges found by perturbation theory with PBEsol+U, on the crystal as relaxed in that, with a U of 3.5 eV on Fe.", "The forces are those of the antiferromagnetic state that was calculated, at 0 K. Heat that the spins carry is left out, and so is their scattering of phonons. That scattering would lower the lattice's part, above all where the spins are disordered. In our test at 300 K, MnF₂, MnO and MnTe, and NiO and Fe₂O₃ with a U, came out at 0.7 to 1.4 times their measured conductivities, but Cr₂O₃ at 3.4 times.", "The strongest bonds set the cubic forces' share, which says little of a loosely held atom.", "The carriers' medians are weighted by the heat that each mode carries, and that of the free path needn't be the product of the other two. These medians follow whichever modes still carry the heat, so more scattering can raise them.", "Branches are counted from the lowest at each wavevector.", "The phonons' mesh has 245 wavevectors, and a listed mode's share of the heat is that of all its equivalent wavevectors together. The modes nearest Γ also stand for the longer waves that the mesh misses, so their shares, and those of the lowest frequencies, depend on the mesh.", "Tunnelling between branches is in the conductivity, and is left out of the shares of the heat and of the medians.", "This cell is nearly made up of copies of a smaller one, whose branches it folds together, so tunnelling's share isn't settled. In our test, on structures that a learned potential relaxed and with its forces, practically pure MgO, Si and AlN in cells of 16 to 64 atoms got 11 to 25% less conductivity than in their own cells, and up to 22% of it counted as tunnelling, against under 1%.", "An element's sites are numbered in the order in which the structure lists them.", "The heat capacity and the diffusivity too are the vibrations' alone.", "Wavevectors q are in the reciprocal axes of the conventional cell.", "The remaining notes are on the crystal's structure and ground state.", "In our tests on oxides, the gap in r²SCAN with a U missed measured ones by 0.5 eV on average, and was about as often too wide as too narrow.", "r²SCAN+U can choose the wrong magnetic order, or give one to a crystal that really has none.", "With a U, an order of the d orbitals can distort a crystal far more than it really does."], "caution": "Some of these results are doubtful; see the notes after them.", "values": {"conductivity_W_per_m_K": 5.7, "conductivity_by_axis_W_per_m_K": {"a": 5.6, "b": 5.9, "c": 5.7}, "principal_conductivities_W_per_m_K": [5.4, 5.6, 6.1], "isotopically_pure_conductivity_W_per_m_K": 5.7, "conductivity_in_100_nm_grains_W_per_m_K": 4.0, "conductivity_by_axis_within_one_100_nm_grain_W_per_m_K": {"a": 4.0, "b": 4.2, "c": 3.9}, "frequency_below_which_heat_is_carried_in_100_nm_grains_cm-1": {"50%": 80, "90%": 202}, "percent_of_heat_by_the_lowest_three_branches_in_100_nm_grains": 73, "lattice_thermal_diffusivity_mm2_per_s": 1.7, "isochoric_heat_capacity_MJ_per_m3_K": 3.32, "heat_carriers": {"median_free_path_nm": 41, "median_speed_km_per_s": 3.2, "median_lifetime_ps": 10, "percent_of_heat_capacity_that_carries_half_the_heat": 0.55}, "frequency_below_which_heat_is_carried_cm-1": {"50%": 67, "90%": 167}, "percent_of_heat_by_frequency_cm-1": {"0 to 50": 22, "50 to 75": 38, "75 to 100": 16, "100 to 125": 10, "125 to 150": 3, "150 to 175": 2, "175 to 200": 2, "200 to 225": 2, "over 225": 5}, "percent_of_heat_by_branch": {"1": 36, "2": 17, "3": 28, "4": 2, "5": 2, "6": 1, "7 to 87": 13}, "modes_that_carry_the_most_heat": [{"branch": 3, "at": "q = (1/7, 0, −1/5)", "equivalent_wavevectors": 2, "frequency_cm-1": 65, "speed_km_per_s": 6.5, "lifetime_ps": 18, "percent_of_heat": 3.4}, {"branch": 3, "at": "q = (0, 1/7, 0)", "equivalent_wavevectors": 2, "frequency_cm-1": 54, "speed_km_per_s": 6.8, "lifetime_ps": 18, "percent_of_heat": 3.1}, {"branch": 1, "at": "q = (0, 0, 1/5)", "equivalent_wavevectors": 2, "frequency_cm-1": 33, "speed_km_per_s": 3.2, "lifetime_ps": 69, "percent_of_heat": 2.8}, {"branch": 3, "at": "q = (0, 1/7, −1/5)", "equivalent_wavevectors": 2, "frequency_cm-1": 64, "speed_km_per_s": 6.4, "lifetime_ps": 16, "percent_of_heat": 2.8}, {"branch": 1, "at": "q = (1/7, −1/7, 0)", "equivalent_wavevectors": 2, "frequency_cm-1": 33, "speed_km_per_s": 3.3, "lifetime_ps": 65, "percent_of_heat": 2.7}, {"branch": 3, "at": "q = (1/7, 0, 0)", "equivalent_wavevectors": 2, "frequency_cm-1": 52, "speed_km_per_s": 6.5, "lifetime_ps": 16, "percent_of_heat": 2.6}, {"branch": 2, "at": "q = (0, 0, 1/5)", "equivalent_wavevectors": 2, "frequency_cm-1": 33, "speed_km_per_s": 3.2, "lifetime_ps": 59, "percent_of_heat": 2.4}, {"branch": 3, "at": "q = (1/7, 1/7, −1/5)", "equivalent_wavevectors": 2, "frequency_cm-1": 69, "speed_km_per_s": 6.4, "lifetime_ps": 10, "percent_of_heat": 1.8}], "heat_capacity_weighted_anharmonic_linewidth_percent_of_frequency": 3.2, "cubic_forces_at_classical_thermal_displacements_percent_of_harmonic": 19, "four_phonon_percent_of_heat_carrying_phonons_scattering": 5, "tunnelling_percent_of_conductivity": null}, "structure": {"cell": {"a": 6.807, "b": 6.823, "c": 8.019, "alpha": 114.44, "beta": 114.88, "gamma": 90.29}, "sites": [["Fe", "2i", 0.0416, 0.431, 0.6764], ["Fe", "2i", 0.1194, 0.304, 0.0007], ["Fe", "2i", 0.1605, 0.1682, 0.3208], ["Fe", "2i", 0.2441, 0.0412, 0.6729], ["Fe", "2i", 0.3023, 0.8813, 0.9974], ["Fe", "2i", 0.3706, 0.7602, 0.3264], ["Fe", "2i", 0.4302, 0.6312, 0.6736], ["O", "1a", 0, 0, 0], ["O", "2i", 0.0914, 0.8851, 0.3464], ["O", "2i", 0.112, 0.7311, 0.6503], ["O", "2i", 0.1723, 0.6104, 0.9893], ["O", "2i", 0.263, 0.4572, 0.333], ["O", "2i", 0.3322, 0.3256, 0.6382], ["O", "2i", 0.3756, 0.1692, 0.9831], ["O", "2i", 0.4564, 0.0817, 0.3306]], "relaxed_in": "r²SCAN+U (U = 2.5 eV on Fe)", "starting_structure": "a calculated one from the Materials Project"}, "ground_state": {"method": "r²SCAN+U", "program": "dft", "energy_above_hull_meV_per_atom": 29, "magnetic_order": "antiferromagnetic"}, "notes_on_the_results": {"notes": ["Those differ slightly, which adds to the error of any difference between the runs, and can by itself fail a check.", "The direction of the lowest principal value lies 16° from the normal to b and c.", "The conductivity would be 4% higher without four-phonon scattering, and unchanged in the relaxation-time approximation.", "Our own correction for the longest sound waves, which phono3py's mesh samples poorly, gives 15% of the conductivity.", "The grains' walls are taken to scatter every phonon. The conductivity in grains includes 0.82 W/(m K) of tunnelling, which was calculated again with the walls' scattering added to the modes' widths. The values by axis within one grain include tunnelling.", "Tunnelling isn't calculated again for the mean values without four-phonon scattering and with one isotope of each element, but is held at 0.82 W/(m K).", "By the fitted force constants, the lowest optical mode at Γ is 121 cm⁻¹, with 86% of its kinetic energy on Fe (35% on Fe5 and 13% on Fe1) and 14% on O; and the lowest mode of the waves that double the cell, at q = (0, 0, 1/2), is 71 cm⁻¹, with 80% of its kinetic energy on Fe (19% on Fe4 and 19% on Fe7) and 20% on O. A mode can be low because its atoms are heavy, so these shares needn't show which atom is held most loosely.", "A separate calculation of its harmonic spectrum, by frozen waves, found no imaginary mode at its own wavevectors.", "The remaining notes are on the crystal's structure and ground state.", "The crystal's relaxation began in space group I4/m with 29 atoms in the primitive cell, and didn't keep that symmetry.", "The lowest calculated mixture of competing phases rests on the fitted energy of Fe, with which that metal's compounds are usually off by 0.1 eV for each of its atoms, and seldom by over 0.3. Alloys and other metal-rich compounds of Fe are left out in r²SCAN+U, and one of them might lower the mixture."]}, "run_times": {"this_property": ["Drawing of randomly displaced supercells: 14 s on 4 vCPUs (AMD EPYC).", "r²SCAN+U single point, 50 runs (spin-polarised): from 3.4 min (232 atoms, 2 k-points) to 31 min (290 atoms, 4 k-points) on 16 vCPUs, summing to 9.8 h.", "r²SCAN+U single point, 22 runs (spin-polarised): from 10 s (174 atoms, 4 k-points) to 44 s (232 atoms, 6 k-points) on one H100 GPU, summing to 8.1 min.", "r²SCAN+U single point (290 atoms, 2×2×2 k-mesh, spin-polarised): 31 min on 32 vCPUs (Intel Xeon).", "r²SCAN+U single point (290 atoms, 6 k-points, spin-polarised): 6.9 min on one H100 GPU.", "PBEsol+U single point (58 atoms, 18 k-points, spin-polarised): 4 s on one H100 GPU.", "PBEsol+U single point (58 atoms, 18 k-points, spin-polarised): 49 s on 4 vCPUs (Intel Xeon 6975P-C).", "PBEsol+U single point (58 atoms, 80 k-points, spin-polarised): 1.7 min on 16 vCPUs (AMD EPYC).", "PBEsol+U search for the lowest filling of the orbitals (58 atoms, 6 k-points, spin-polarised, light settings): 17 s on one H100 GPU.", "PBEsol+U relaxation (58 atoms, 18 k-points, spin-polarised, 7 steps): 35 s on 16 vCPUs (AMD EPYC).", "PBEsol+U single point with band energies (58 atoms, 80 k-points, bands at 95 k-points, spin-polarised): 2.3 min on 16 vCPUs (AMD EPYC).", "PBEsol+U single point with band energies (58 atoms, 80 k-points, bands at 23 k-points, spin-polarised): 6 s on one H100 GPU.", "PBEsol+U DFPT permittivity and Born charges with their ground state (58 atoms, 60 k-points, 96-point k-mesh for the field's response in a reduced basis, spin-polarised): 37 min on one H100 GPU.", "phono3py and FourPhonon, phonon Boltzmann transport with three-phonon scattering and randomly sampled four-phonon processes, after a fit of force constants to given forces (29 atoms, 245 three-phonon q-points): 28 min on 32 vCPUs (AMD EPYC).", "Together these used 190 vCPU-hours and 53 min of an H100."]}}